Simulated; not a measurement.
{"formula": "Fe4Ge", "space_group": "P-1", "property": "orbital make-up of the electronic states", "method": {"name": "r²SCAN, with Löwdin's projections of the states", "program": "our DFT code", "known_error": "In our tests on 61 crystals, our DFT code and VASP agreed within 0.05 eV on a centre and 1 point on a share nine times in ten, but another choice of orbitals often changes a share by 10 to 60% of itself, and typically moves a centre by 0.1 eV, or by 0.3 for an early metal's d and 0.7 for a metal's p."}, "notes": ["Our DFT code projects the states on free atoms' orbitals, made orthogonal by Löwdin's method, and our own script averages over energy, so counts and shares are approximate.", "A shell's centre is the mean energy of the middle 80% of its filled states, over all its element's atoms, and its marks are the means around their 10% and 90% points. Its count includes its share of the bonds, so a formally empty shell has one too.", "Energies are from the Fermi level, and states are counted down to −12 eV, or −17 for Ge 4s and Ge 4p. A shell may have gaps between its marks, so its centre is a mean and needn't be a level. Weight in a distant band can pull a mark far out, and the centre too.", "Densities of states are of both spins, and are converged to about 5%, except beside narrow peaks and in dips. Those at the Fermi level are averaged over about 0.1 eV, so beside a steep edge they take in its tail.", "The rest of the states lies in shells that aren't named, such as most elements' outer s, or in no orbital, as between the atoms. Most metals' empty p shells aren't projected on, so their neighbours' counts and shares take in part of that weight.", "The remaining notes are on the crystal's structure and ground state.", "r²SCAN puts the magnetic metals Cr, Fe and Co too low in energy beside many of their compounds, so one that has been made can seem unstable, most of all where that element is among its competing phases.", "r²SCAN can give a metal moments that are too large, or that the real one lacks, and can choose the wrong order."], "values": {"filled_shells": {"Fe 3d": {"electrons_per_atom": 6.8, "centre_eV": -2.68, "lower_mark_eV": -4.8, "upper_mark_eV": -1.0}, "Ge 4s": {"electrons_per_atom": 1.5, "centre_eV": -9.94, "lower_mark_eV": -11.5, "upper_mark_eV": -4.0}, "Ge 4p": {"electrons_per_atom": 3.3, "centre_eV": -4.61, "lower_mark_eV": -6.9, "upper_mark_eV": -1.4}}, "states_at_the_fermi_level_per_eV_per_atom": 0.39, "mean_states_per_eV_per_atom_in_ranges_from_the_fermi_level": {"−1.5 to 0 eV": 0.88, "−0.3 to 0 eV": 0.45, "0 to 0.3 eV": 0.44, "0 to 1.5 eV": 0.58}, "shares_at_the_fermi_level_percent": {"Fe 3d": 71, "Ge 4p": 14, "Ge 4s": 2, "the rest": 12}, "states_at_the_fermi_level_per_eV_per_atom_of_its_element": {"Fe 3d": 0.35, "Ge 4s": 0.041, "Ge 4p": 0.27}}, "structure": {"cell": {"a": 4.774, "b": 4.732, "c": 6.318, "alpha": 71.31, "beta": 77.89, "gamma": 64.09}, "sites": [["Fe", "2i", 0.0577, 0.232, 0.3944], ["Fe", "2i", 0.2541, 0.2537, 0.999], ["Fe", "2i", 0.3451, 0.7577, 0.8009], ["Fe", "2i", 0.4319, 0.2592, 0.594], ["Ge", "2i", 0.1601, 0.7343, 0.2145]], "relaxed_in": "r²SCAN", "starting_structure": "a guess, made by putting other elements into another crystal's structure, and relaxing or resizing it with learned potentials"}, "ground_state": {"method": "r²SCAN", "program": "our DFT code", "energy_above_hull_meV_per_atom": 5, "magnetic_order": "ferromagnetic"}, "notes_on_the_results": {"notes": ["Within 1.5 eV of the Fermi level the density of states, per eV and atom and averaged over about 0.1 eV, is highest (1.50) at −1.30 eV. Within 1.5 eV of the Fermi level it is lowest (0.39) at +0.05 eV."]}, "run_times": {"this_property": ["Our DFT code, r²SCAN single point with density of states (10 atoms, 432 k-points, 2,640-point k-mesh for the density of states, spin-polarised): 3.6 min on 16 vCPUs (AMD EPYC)."]}}